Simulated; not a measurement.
{"material": "amorphous SiO₂/largely crystalline HfO₂ with an oxide layer of 75% Al and 25% Ti", "family": "dipole layers between amorphous silica and largely crystalline hafnia", "design": {"dopant": "Al", "codopant": "Ti", "share": 25}, "added_cations_1e14_per_cm2": {"Al": 5.44, "Ti": 1.81}, "method": "Learned potentials made this structure. NEP89 quenched the two films, and PET-MAD relaxed them, and then, with every mass set to 25 u, melted the middle of the stack at 5000 K, held it at 3200 K for 4.5 ps, cooled it to 1400 K in 9 ps and then to 100 K, and relaxed it. r²SCAN at 500 eV (PAW, Γ point, dipole correction) then relaxed it for up to 12 steps, towards 0.12 eV/Å. Atoms tagged 0 stayed where the potentials put them, and those tagged 2 moved as one body. The undoped stacks' and crystalline oxides' values were calculated beforehand in the DFT code, with the same PAW files. A threshold shift is the vacuum step of a blank, which is the same stack with a layer of HfO₂, less this stack's.", "check_against_measurements": "This method missed its check: for six elements, differences between mean shifts were 0.32 V off, where 0.25 was allowed and predicting no change gives 0.44. That supports a large change's direction, and not its size. The other quantities are unchecked. Measured with Al alone, in other stacks: +40 mV for each 10¹⁴/cm² (Suarez-Segovia et al., IEEE Electron Device Letters), and +0.12 V for 0.56 nm of its oxide (Zheng et al., IEEE Transactions on Electron Devices, 2022). Measured with Ti alone, in other stacks: about +0.25 V for 1 nm of its oxide (Maeng et al., Applied Physics Letters 96, 082905, 2010).", "limits": "There is no silicon channel, gate metal or fixed charge, and the layer was put at the interface by hand. The potentials have no explicit long-range electrostatics. PET-MAD's energies favour large dipoles more than r²SCAN's do, so it probably exaggerates differences between layers. The slab's free faces can set its gap. The melt's height is fixed by an assumed volume for each oxide, which the added thickness mostly repeats.", "note": "This is one small glass. Its step scatters from glass to glass by 0.6 to 1.2 V, depending on the layer, so only the mean of many is a prediction. A state's shares are as the DFT code divides it among the atoms, and another division would give other shares.", "zero_of_the_shifts": "The blank only adds HfO₂ to HfO₂, which should shift nothing, yet its vacuum step lies 0.26 ± 0.05 V from that of the stack with no layer, for an unknown cause. So the zero of these shifts is unsure by about that much, and those from the blank were mostly more negative than the measured ones.", "threshold_shift_of_all_cells_V": {"mean": 0.167, "standard_error": 0.069, "cells": 128, "mean_from_the_stack_with_no_layer": 0.431}, "r2SCAN": {"vacuum_step_hafnia_less_silica_eV": -0.561, "slab_gap_eV": 3.024, "highest_filled_state_shares": {"O": 0.96, "Si": 0.0, "Hf": 0.04, "Al": 0.0, "Ti": 0.0}, "lowest_empty_state_shares": {"O": 0.22, "Si": 0.0, "Hf": 0.05, "Al": 0.01, "Ti": 0.72}, "threshold_shift_V": -1.28, "largest_force_left_eV_per_angstrom": 0.114, "dopants": {"Al": {"effective_coordination_number": 4.1, "oxygen_bond_angstrom": 1.794, "share_of_its_oxygens_on_Si": 0.41, "share_of_its_oxygens_on_Hf": 0.55}, "Ti": {"effective_coordination_number": 4.22, "oxygen_bond_angstrom": 1.851, "share_of_its_oxygens_on_Si": 0.25, "share_of_its_oxygens_on_Hf": 0.5}}, "Si_O_Si_bridges": 42, "oxygens_on_one_Si": 14, "O_O_bonds": 0}, "structure_from_the_learned_potentials": {"cell_angstrom": [10.5, 10.5, 29.0], "elements": "O Si O Si O O Si Si O Si O Si O O O O Si O O O O Si Si O O O Si O O O O O Si O O O O Si O O O O Si O O Si Si Si O O O Si O O Si O O O O O O Si Si O O O O O Si Si Si Si O Hf O O Hf O O O Hf Hf O O O Hf O Hf O Hf O O Hf O O O O Hf O O O O O Hf Hf O O Hf Hf O O Hf Hf O Hf O O Hf O O O O O O O O Hf O Hf O Hf O O O O O O Hf O O O Hf Hf Hf Al O O O Ti O O O Al O Al Al Ti O O Al Al O O O O", "tags": "001110000111110001010111100110010101011101101011111100110110000000000011112222222112121111212222121111112121222222222121111222211122121211112111111111111111111111111", "positions_angstrom": [[10.264, 2.8, 5.73], [2.263, 7.018, 7.274], [9.853, 7.487, 14.633], [8.284, 2.108, 14.305], [3.638, 6.537, 11.185], [3.798, 2.827, 8.519], [10.419, 5.594, 7.77], [8.931, 3.667, 6.239], [3.517, 6.931, 6.271], [9.221, 6.15, 14.043], [4.365, 1.154, 10.381], [3.65, 2.581, 10.11], [3.222, 4.928, 13.252], [0.444, 0.429, 11.154], [2.628, 7.058, 8.855], [5.298, 7.05, 8.095], [6.586, 6.3, 8.687], [8.097, 1.78, 12.695], [7.691, 7.498, 8.752], [8.907, 6.101, 10.721], [1.378, 5.684, 7.091], [1.592, 0.474, 14.447], [6.353, 8.649, 12.306], [7.684, 4.11, 11.651], [9.157, 2.549, 10.242], [4.754, 1.205, 6.578], [3.985, 2.627, 6.915], [6.844, 1.61, 10.386], [1.973, 1.284, 15.812], [5.816, 10.239, 8.549], [1.142, 0.468, 6.36], [7.037, 7.427, 11.514], [9.658, 3.0, 8.8], [5.128, 7.959, 13.236], [2.437, 2.69, 6.367], [1.764, 1.413, 13.141], [10.167, 6.987, 8.546], [7.104, 5.724, 11.495], [4.177, 3.852, 10.97], [5.185, 10.272, 15.171], [7.506, 3.908, 5.453], [1.693, 8.48, 10.87], [5.769, 0.403, 10.088], [3.308, 9.922, 7.67], [0.333, 3.277, 12.07], [5.055, 7.336, 6.508], [0.597, 9.549, 10.276], [9.047, 7.407, 9.658], [6.341, 5.545, 10.061], [7.179, 3.251, 14.705], [9.624, 8.787, 10.287], [4.116, 5.172, 11.939], [1.452, 8.335, 6.766], [1.031, 9.946, 8.767], [2.278, 6.996, 10.427], [2.121, 2.324, 10.554], [5.306, 8.948, 6.284], [1.221, 5.844, 10.716], [5.668, 5.472, 12.484], [5.923, 6.235, 5.642], [10.247, 4.506, 8.952], [1.723, 9.815, 7.345], [6.281, 4.722, 6.214], [6.855, 5.044, 7.703], [4.933, 3.802, 6.286], [8.547, 2.899, 7.622], [9.44, 5.187, 6.549], [0.447, 2.175, 8.215], [0.943, 2.064, 6.645], [4.836, 10.209, 7.243], [1.119, 1.825, 11.703], [7.853, 2.528, 11.276], [4.379, 2.583, 19.635], [4.165, 8.525, 15.104], [0.693, 6.36, 23.484], [0.688, 8.802, 23.546], [9.443, 2.414, 23.123], [2.439, 6.409, 21.525], [4.189, 6.359, 23.482], [2.44, 1.162, 21.541], [2.439, 7.655, 23.114], [0.727, 2.267, 17.109], [8.859, 7.737, 19.111], [9.44, 9.134, 21.732], [6.06, 7.445, 18.44], [5.942, 2.414, 23.123], [7.449, 2.521, 19.578], [4.359, 0.771, 16.85], [3.114, 4.859, 16.921], [2.482, 9.198, 18.692], [5.937, 6.413, 21.525], [2.877, 0.727, 18.422], [0.692, 4.997, 22.007], [2.44, 3.88, 21.726], [7.691, 8.802, 23.547], [0.691, 3.559, 23.542], [7.351, 9.282, 13.419], [9.44, 7.658, 23.116], [9.427, 3.211, 17.314], [0.673, 5.183, 19.997], [0.812, 8.743, 17.32], [7.986, 0.928, 15.373], [3.602, 9.27, 16.912], [9.724, 9.5, 18.618], [4.19, 10.248, 22.023], [0.38, 5.573, 17.649], [9.443, 6.41, 21.529], [2.221, 5.261, 18.635], [7.692, 10.25, 22.026], [5.942, 3.884, 21.728], [7.692, 1.117, 23.5], [2.441, 2.412, 23.124], [0.69, 10.249, 22.024], [9.444, 3.88, 21.724], [7.694, 4.996, 22.005], [0.694, 1.115, 23.5], [4.188, 8.8, 23.544], [9.368, 5.868, 19.409], [4.192, 1.114, 23.499], [4.288, 5.243, 19.816], [4.112, 9.226, 19.903], [8.266, 8.905, 16.87], [0.205, 10.17, 14.691], [5.942, 9.138, 21.736], [7.694, 3.559, 23.538], [5.941, 1.166, 21.541], [5.94, 7.656, 23.114], [8.195, 10.485, 19.347], [7.968, 1.517, 18.074], [10.188, 5.432, 12.934], [4.19, 4.996, 22.007], [2.439, 9.135, 21.733], [6.191, 0.738, 17.473], [9.441, 1.161, 21.542], [10.049, 0.819, 17.674], [7.689, 6.362, 23.478], [5.051, 5.302, 15.097], [0.901, 8.434, 15.382], [0.827, 9.778, 19.795], [2.546, 7.076, 15.163], [4.19, 3.557, 23.54], [5.938, 3.748, 19.427], [4.794, 7.313, 19.804], [7.136, 9.64, 15.34], [0.149, 3.876, 13.885], [9.435, 4.934, 15.078], [9.847, 2.458, 14.518], [1.426, 4.104, 15.075], [5.753, 3.697, 15.759], [4.472, 2.464, 15.787], [2.922, 7.181, 18.774], [5.901, 9.733, 11.196], [5.994, 6.469, 14.101], [1.704, 3.021, 18.713], [10.338, 5.002, 11.212], [7.616, 7.488, 17.71], [2.912, 5.177, 15.125], [6.074, 7.72, 15.517], [2.528, 9.595, 14.38], [9.513, 4.877, 16.777], [2.788, 1.964, 19.717], [6.297, 3.741, 17.461], [7.611, 5.101, 19.937], [8.303, 5.898, 17.463], [7.691, 6.196, 13.578]]}, "structure_after_r2SCAN": {"cell_angstrom": [10.5, 10.5, 29.0], "elements": "O Si O Si O O Si Si O Si O Si O O O O Si O O O O Si Si O O O Si O O O O O Si O O O O Si O O O O Si O O Si Si Si O O O Si O O Si O O O O O O Si Si O O O O O Si Si Si Si O Hf O O Hf O O O Hf Hf O O O Hf O Hf O Hf O O Hf O O O O Hf O O O O O Hf Hf O O Hf Hf O O Hf Hf O Hf O O Hf O O O O O O O O Hf O Hf O Hf O O O O O O Hf O O O Hf Hf Hf Al O O O Ti O O O Al O Al Al Ti O O Al Al O O O O", "tags": "001110000111110001010111100110010101011101101011111100110110000000000011112222222112121111212222121111112121222222222121111222211122121211112111111111111111111111111", "positions_angstrom": [[10.264, 2.8, 5.73], [2.263, 7.018, 7.274], [9.886, 7.468, 14.498], [8.368, 2.095, 14.222], [3.665, 6.526, 11.172], [3.798, 2.827, 8.519], [10.419, 5.594, 7.77], [8.931, 3.667, 6.239], [3.517, 6.931, 6.271], [9.3, 6.124, 13.899], [4.376, 1.142, 10.381], [3.668, 2.567, 10.098], [3.244, 4.858, 13.189], [0.465, 0.4, 11.145], [2.628, 7.058, 8.855], [5.298, 7.05, 8.095], [6.586, 6.3, 8.687], [8.147, 1.728, 12.632], [7.691, 7.498, 8.752], [8.943, 6.084, 10.71], [1.378, 5.684, 7.091], [1.723, 0.41, 14.342], [6.426, 8.661, 12.247], [7.736, 4.088, 11.614], [9.187, 2.517, 10.228], [4.754, 1.205, 6.578], [3.985, 2.627, 6.915], [6.852, 1.632, 10.337], [2.14, 1.206, 15.699], [5.816, 10.239, 8.549], [1.142, 0.468, 6.36], [7.098, 7.451, 11.433], [9.658, 3.0, 8.8], [5.211, 7.941, 13.148], [2.437, 2.69, 6.367], [1.888, 1.377, 13.055], [10.167, 6.987, 8.546], [7.184, 5.728, 11.494], [4.222, 3.836, 10.933], [5.228, 10.223, 15.008], [7.506, 3.908, 5.453], [1.682, 8.441, 10.873], [5.784, 0.417, 10.072], [3.308, 9.922, 7.67], [0.381, 3.238, 12.018], [5.055, 7.336, 6.508], [0.601, 9.524, 10.269], [9.042, 7.405, 9.66], [6.396, 5.535, 10.06], [7.271, 3.252, 14.583], [9.624, 8.784, 10.282], [4.16, 5.151, 11.895], [1.452, 8.335, 6.766], [1.031, 9.946, 8.767], [2.297, 6.972, 10.421], [2.136, 2.306, 10.499], [5.306, 8.948, 6.284], [1.279, 5.781, 10.654], [5.706, 5.462, 12.433], [5.923, 6.235, 5.642], [10.247, 4.506, 8.952], [1.723, 9.815, 7.345], [6.281, 4.722, 6.214], [6.855, 5.044, 7.703], [4.933, 3.802, 6.286], [8.547, 2.899, 7.622], [9.44, 5.187, 6.549], [0.447, 2.175, 8.215], [0.943, 2.064, 6.645], [4.836, 10.209, 7.243], [1.163, 1.791, 11.66], [7.875, 2.513, 11.244], [4.513, 2.584, 19.47], [4.244, 8.458, 15.022], [0.858, 6.326, 23.301], [0.852, 8.768, 23.363], [9.607, 2.38, 22.94], [2.603, 6.375, 21.342], [4.353, 6.325, 23.3], [2.604, 1.128, 21.358], [2.603, 7.621, 22.932], [0.861, 2.315, 16.897], [9.075, 7.73, 18.941], [9.604, 9.1, 21.55], [6.26, 7.452, 18.303], [6.106, 2.38, 22.94], [7.579, 2.474, 19.336], [4.474, 0.743, 16.69], [3.276, 4.792, 16.806], [2.64, 9.167, 18.566], [6.101, 6.379, 21.342], [3.078, 0.672, 18.294], [0.856, 4.963, 21.824], [2.604, 3.846, 21.543], [7.855, 8.768, 23.365], [0.855, 3.525, 23.359], [7.43, 9.294, 13.352], [9.604, 7.624, 22.933], [9.556, 3.226, 17.166], [0.829, 5.141, 19.813], [0.964, 8.722, 17.166], [8.084, 0.934, 15.307], [3.747, 9.218, 16.801], [9.904, 9.518, 18.445], [4.354, 10.214, 21.841], [0.56, 5.566, 17.468], [9.607, 6.376, 21.346], [2.398, 5.249, 18.522], [7.856, 10.216, 21.843], [6.106, 3.85, 21.545], [7.856, 1.083, 23.318], [2.605, 2.378, 22.941], [0.854, 10.215, 21.841], [9.608, 3.846, 21.541], [7.858, 4.962, 21.822], [0.858, 1.081, 23.317], [4.353, 8.766, 23.361], [9.528, 5.842, 19.24], [4.356, 1.08, 23.316], [4.453, 5.231, 19.64], [4.288, 9.192, 19.746], [8.426, 8.905, 16.71], [0.316, 10.144, 14.574], [6.106, 9.104, 21.553], [7.858, 3.525, 23.355], [6.105, 1.132, 21.358], [6.104, 7.622, 22.932], [8.34, 10.464, 19.134], [8.118, 1.472, 17.836], [10.316, 5.416, 12.838], [4.354, 4.962, 21.824], [2.604, 9.101, 21.55], [6.328, 0.643, 17.255], [9.605, 1.127, 21.36], [10.211, 0.824, 17.461], [7.853, 6.328, 23.296], [5.1, 5.33, 14.995], [0.964, 8.385, 15.243], [0.984, 9.788, 19.637], [2.601, 7.016, 15.069], [4.354, 3.523, 23.357], [6.094, 3.716, 19.262], [4.98, 7.299, 19.644], [7.19, 9.649, 15.27], [0.235, 3.851, 13.81], [9.487, 4.906, 14.935], [9.936, 2.428, 14.422], [1.47, 4.003, 15.075], [5.823, 3.702, 15.615], [4.574, 2.448, 15.643], [3.092, 7.157, 18.609], [5.942, 9.758, 11.174], [6.075, 6.463, 14.007], [1.855, 2.972, 18.528], [10.386, 4.951, 11.124], [7.814, 7.498, 17.578], [2.976, 5.137, 15.055], [6.203, 7.703, 15.402], [2.618, 9.508, 14.258], [9.672, 4.883, 16.628], [2.936, 1.932, 19.542], [6.39, 3.774, 17.29], [7.772, 5.068, 19.756], [8.466, 5.909, 17.298], [7.769, 6.131, 13.38]]}, "run_times": ["melt and quench of 2 cells with the learned potential PET-MAD, 64 runs (165 atoms): 2,324 to 6,083 s each on 4 vCPUs (AMD EPYC, Intel Xeon).", "r²SCAN relaxation, 128 runs (165 atoms): 109 to 715 s each on 16 vCPUs (AMD EPYC, Intel Xeon).", "HSE06 single point, 4 runs (165 atoms): 461 to 932 s each on 16 vCPUs (AMD EPYC, Intel Xeon)."]}